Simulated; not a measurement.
{"formula": "La2Co3RhAs4", "space_group": "P-4m2", "property": "relaxed structure and formation energy", "method": {"name": "r²SCAN", "program": "dft", "known_error": "On magnetic metals in our tests, it missed measured formation enthalpies by 0.08 eV per atom and volumes by 2% on average. Its competing phases and elements may have used any of our builds. Put on one zero, their energies agreed within 0.13 meV per atom in nine of ten, but about one magnetic run in fifty ended in another state."}, "notes": ["A learned potential took the relaxation's first steps, and DFT finished it. No distortion of lower symmetry was looked for, except any that an order of spins or orbitals brings, so the crystal may be unstable against one.", "The hull is built from a list of measured and predicted phases of these elements, in the same method. Most of those were relaxed by a learned potential and then loosely by DFT, which in a few left the potential's cell as it was.", "In our tests the cohesive energies of 22 transition metals missed by 0.4 eV per atom on average, and a compound carries its elements' errors in proportion.", "The states at the Fermi level are averaged over about 0.1 eV.", "A label such as Co1 counts that element's sites, in the structure's order.", "Our list of phases has no other structure of this formula, so none was compared.", "r²SCAN puts the magnetic metals Cr, Fe and Co too low in energy beside many of their compounds, so one that has been made can seem unstable, most of all where that element is among its competing phases. In our tests, the formation energies of CoSb, Co₂P, Zr₂Co, HfCo₂, FeGe, FeSi and Cr₃Si lay about 0.1 to 0.2 eV per atom above measured ones, but those of Pt's alloys with Cr or Fe (CrPt₃, FePt, FePt₃ and Fe₃Pt) lay about as far below.", "r²SCAN can give a metal moments that are too large, or that the real one lacks, and can choose the wrong order."], "structure": {"cell": {"a": 4.245, "c": 9.517}, "sites": [["La", "2g", 0, 0.5, 0.2565], ["Co", "1a", 0, 0, 0], ["Co", "2g", 0, 0.5, 0.6082], ["Rh", "1b", 0.5, 0.5, 0], ["As", "1c", 0.5, 0.5, 0.5], ["As", "1d", 0, 0, 0.5], ["As", "2g", 0, 0.5, 0.861]], "relaxed_in": "r²SCAN", "before_relaxation": {"source": "a calculated one from the Alexandria database", "space_group": "P-4m2", "cell": {"a": 4.247, "c": 9.594}, "sites": [["La", "2g", 0, 0.5, 0.256], ["Co", "1a", 0, 0, 0], ["Co", "2g", 0, 0.5, 0.6115], ["Rh", "1b", 0.5, 0.5, 0], ["As", "1c", 0.5, 0.5, 0.5], ["As", "1d", 0, 0, 0.5], ["As", "2g", 0, 0.5, 0.8606]]}}, "values": {"formation_energy_eV_per_atom": -0.833, "energy_above_hull_meV_per_atom": 72, "cohesive_energy_eV_per_atom": 4.73, "band_gap_eV": 0.0, "states_at_fermi_level_per_eV_per_atom": 0.44, "unenhanced_sommerfeld_coefficient_mJ_per_K2_per_mol_of_atoms": 1.05, "density_g_per_cm3": 8.3, "volume_Å3_per_atom": 17.15, "magnetic_order": "antiferromagnetic", "kind_of_order_is_decided_in_this_method": true, "net_moment_μB_per_formula_unit": 0.0, "dimensions_of_bonding": 3, "is_polar": false, "nearest_neighbours_Å": {"Co–As": 2.36, "Rh–As": 2.5, "La–As": 3.14}, "neighbours": {"La": "8 As (4 at 3.14 and 4 at 3.20 Å), 7 Co (2 at 3.24, 4 at 3.27 and 1 at 3.35 Å) and 2 Rh at 3.24 Å [1 more As at 3.76 Å]", "Co1": "4 As at 2.50 Å, 4 Rh at 3.00 Å and 4 La at 3.24 Å [CoAs₄ tetrahedron, angles 106 to 116°]", "Co2": "5 As (4 at 2.36 and 1 at 2.41 Å) and 5 La (4 at 3.27 and 1 at 3.35 Å) [distorted CoAs₅ square pyramid]", "Rh": "4 As at 2.50 Å, 4 Co at 3.00 Å and 4 La at 3.24 Å [RhAs₄ tetrahedron, angles 106 to 116°]", "As1 and As2": "4 Co at 2.36 Å and 4 La at 3.14 Å", "As3": "3 Co (1 at 2.41 and 2 at 2.50 Å), 2 Rh at 2.50 Å and 4 La at 3.20 Å"}, "shortest_distances_of_other_pairs_Å": {"Co–Co": 3.64}, "lowest_mixture_of_other_formulas": [{"formula": "LaAs", "space_group": "Fm-3m", "share_of_atoms": 0.4, "formation_energy_eV_per_atom": -1.838, "structure_is_from": "the Materials Project"}, {"formula": "RhAs2", "space_group": "P2_1/c", "share_of_atoms": 0.3, "formation_energy_eV_per_atom": -0.568, "structure_is_from": "the Materials Project"}, {"formula": "Co", "share_of_atoms": 0.3}], "energy_above_that_mixture_meV_per_atom": 72}, "notes_on_the_results": {"notes": ["Through its 8 As, La shares faces with 4 La and 5 Co, edges with 4 La, 2 Co and 2 Rh, and corners with 4 La, 8 Co and 4 Rh. Through its 4 As, Co1 shares edges with 4 La and 4 Rh, and corners with 8 La and 8 Co (Co–As–Co 116 to 122°). Through its 5 As, Co2 shares faces with 5 La, edges with 4 Co, and corners with 4 La, 6 Co (Co–As–Co 122 to 128°) and 2 Rh. Through its 4 As, Rh shares edges with 4 La and 4 Co, and corners with 8 La, 4 Co and 4 Rh (Rh–As–Rh 116°).", "The formation energy is relative to double hcp La, ferromagnetic fcc Co (lower in r²SCAN than its usual form), fcc Rh and black As (not its usual form)."]}, "run_times": {"relaxation_and_ground_state": ["The learned potential PET-OMat, first guess at the structure, which DFT may not use (10 atoms): 9 s on 4 vCPUs (AMD EPYC).", "r²SCAN single point, 8 runs (10 atoms): from 18 s (294 k-points, light settings) to 70 s (512 k-points, spin-polarised) on 4 vCPUs (AMD EPYC), summing to 4.8 min.", "r²SCAN single point, 8 runs (spin-polarised): from 23 s (20 atoms, 147 k-points, light settings) to 94 s (40 atoms, 128 k-points) on 16 vCPUs (AMD EPYC), summing to 6.2 min.", "r²SCAN relaxation, 3 runs (spin-polarised): from 22 s (10 atoms, 256 k-points, 5 steps) to 1.8 min (40 atoms, 72 k-points, 5 steps) on 16 vCPUs (AMD EPYC), summing to 2.9 min.", "r²SCAN single point with band energies (20 atoms, 256 k-points, bands at 91 k-points, spin-polarised): 1.7 min on 16 vCPUs (AMD EPYC).", "Together these used 3.2 vCPU-hours."]}}